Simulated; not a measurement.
{"formula": "Na6BaI8", "space_group": "Fm-3m", "property": "relaxed structure and formation energy", "method": {"name": "r²SCAN+rVV10", "program": "our DFT code", "known_error": "On compounds with a large volume per atom in our tests, it missed measured formation enthalpies by 0.06 eV per atom and volumes by 1.7% on average. Its competing phases and elements may have used any of our builds. Put on one zero, their energies agreed within 0.13 meV per atom in nine of ten, but about one magnetic run in fifty ended in another state."}, "notes": ["A learned potential took the relaxation's first steps, and DFT finished it. No distortion of lower symmetry was looked for, except any that an order of spins or orbitals brings, so the crystal may be unstable against one.", "The values with spin–orbit coupling rest on a further run, with no atom moved. All the others leave it out. In our tests on six compounds, our DFT code and VASP differed by 0.01 eV per atom on average in the coupling's effect on the formation energy.", "The hull is built from a list of measured and predicted phases of these elements, in the same method. Most of those were relaxed by a learned potential and then loosely by DFT, which in a few left the potential's cell as it was.", "A label such as I1 counts that element's sites, in the structure's order.", "The formation energy is relative to bcc Na, bcc Ba and solid I₂.", "Our list of phases has no other structure of this formula, so none was compared.", "The gap of a halide in r²SCAN+rVV10 is typically 25 to 35% too narrow, by our tests.", "With spin–orbit coupling a gap in r²SCAN+rVV10 is usually too narrow, so it needn't be nearer the real one than the gap without."], "structure": {"cell": {"a": 12.936}, "sites": [["Na", "24d", 0, 0.25, 0.25], ["Ba", "4a", 0, 0, 0], ["I", "8c", 0.25, 0.25, 0.25], ["I", "24e", 0.2614, 0, 0]], "relaxed_in": "r²SCAN+rVV10", "before_relaxation": {"source": "a calculated one from the Alexandria database", "space_group": "Fm-3m", "cell": {"a": 13.235}, "sites": [["Na", "24d", 0, 0.25, 0.25], ["Ba", "4a", 0, 0, 0], ["I", "8c", 0.25, 0.25, 0.25], ["I", "24e", 0.2579, 0, 0]]}}, "values": {"formation_energy_eV_per_atom": -1.56, "energy_above_hull_meV_per_atom": 37, "cohesive_energy_eV_per_atom": 2.94, "band_gap_eV": 4.31, "gap_is_direct": true, "least_direct_gap_eV": 4.31, "density_g_per_cm3": 3.96, "volume_Å3_per_atom": 36.07, "magnetic_order": "none", "formation_energy_with_spin_orbit_eV_per_atom": -1.545, "band_gap_with_spin_orbit_eV": 3.98, "least_direct_gap_with_spin_orbit_eV": 3.98, "dimensions_of_bonding": 3, "is_polar": false, "nearest_neighbours_Å": {"Na–I": 3.23, "Ba–I": 3.38}, "neighbours": {"Na": "6 I (2 at 3.23 and 4 at 3.24 Å) [NaI₆ octahedron, angles 85 to 95°]", "Ba": "6 I at 3.38 Å [BaI₆ octahedron]", "I1": "6 Na at 3.23 Å", "I2": "4 Na at 3.24 Å and 1 Ba at 3.38 Å"}, "lowest_mixture_of_other_formulas": [{"formula": "NaI", "space_group": "Fm-3m", "share_of_atoms": 0.8, "formation_energy_eV_per_atom": -1.472, "structure_is_from": "the Materials Project"}, {"formula": "BaI2", "space_group": "Pnma", "share_of_atoms": 0.2, "formation_energy_eV_per_atom": -2.096, "structure_is_from": "the Materials Project"}], "energy_above_that_mixture_meV_per_atom": 37}, "notes_on_the_results": {"notes": ["Through its 6 I, Na shares edges with 8 Na and 2 Ba, and corners with 6 Na (Na–I–Na 175 to 180°). Through its 6 I, Ba shares edges with 12 Na.", "The relaxed crystal is itself among the listed phases, one from Alexandria.", "No moments survive from a start with parallel spins.", "The band gap is direct, at Γ."]}, "run_times": {"relaxation_and_ground_state": ["The learned potential PET-MAD, first guess at the structure, which DFT may not use (15 atoms): 15 s on 4 vCPUs (Intel Xeon).", "Our DFT code, r²SCAN+rVV10 single point, 2 runs (15 atoms, 16 k-points): 10 s and 16 s (spin-polarised) on 4 vCPUs.", "Our DFT code, r²SCAN+rVV10 relaxation, 2 runs (15 atoms): 13 s (4×4×4 k-mesh, 2 steps) and 18 s (16 k-points, 5 steps) on 4 vCPUs.", "Our DFT code, r²SCAN+rVV10 single point with band energies (15 atoms, 16 k-points, bands at 22 k-points): 8 s on 16 vCPUs (AMD EPYC).", "Our DFT code, r²SCAN+rVV10 single point with band energies (15 atoms, 16 k-points, bands at 2 k-points): 6 s on 4 vCPUs (Intel Xeon 6975P-C).", "Our DFT code, r²SCAN+rVV10+SOC single point with band energies (15 atoms, 16 k-points, bands at 7 k-points): 19 s on 4 vCPUs (AMD EPYC 9R45).", "Our DFT code, r²SCAN+rVV10+SOC single point with band energies (15 atoms, 16 k-points, with a search for the band edges over many further k-points): 13 s on 16 vCPUs (AMD EPYC).", "Together these used 12 vCPU-minutes."]}}